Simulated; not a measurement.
{"formula": "La3GeS6", "space_group": "Cmc2_1", "property": "band gap and magnetic moments under pressure", "method": {"name": "r²SCAN+rVV10, from cells of slightly less and more volume with the shape and atoms relaxed, at 0 K", "program": "dft", "known_error": "In our tests of r²SCAN on nine mostly stiff crystals without moments, the gap's dE/d ln V was on average 1.0 eV from the measured one and its dE/dP 7 meV per GPa, though a soft crystal's error per GPa can be many times that, and those tests say nothing of a magnet's slopes."}, "notes": ["The remaining notes are on the crystal's structure and ground state.", "r²SCAN+rVV10 can choose the wrong magnetic order, or give one to a crystal that really has none."], "caution": "Some of these results are doubtful; see the notes after them.", "values": {"gap_slope_with_pressure_meV_per_GPa": -31.2, "gap_slope_with_log_volume_eV": 1.82, "least_direct_gap_slope_with_log_volume_eV": 0.71, "log_moment_slope_with_log_volume": 0.76, "hydrostatic_bulk_modulus_GPa": 58.4}, "structure": {"cell": {"a": 11.094, "b": 13.845, "c": 6.865}, "sites": [["La", "4a", 0, 0.1036, 0], ["La", "8b", 0.1861, 0.3989, 0.0681], ["Ge", "4a", 0, 0.3072, 0.6152], ["S", "4a", 0, 0.2814, 0.2546], ["S", "4a", 0, 0.4636, 0.7649], ["S", "8b", 0.1608, 0.0218, 0.2846], ["S", "8b", 0.1613, 0.2394, 0.7775]], "relaxed_in": "r²SCAN+rVV10", "starting_structure": "a calculated one from the Alexandria database"}, "ground_state": {"method": "r²SCAN+rVV10", "program": "dft", "energy_above_hull_meV_per_atom": 98, "band_gap_eV": 0.23, "magnetic_order": "antiferromagnetic"}, "notes_on_the_results": {"notes": ["With 1% less and more volume (steps of 0.01 in ln V), and the shape and atoms relaxed, in the same magnetic order, the pressure changes by +0.60 and −0.57 GPa, which is a bulk modulus of 58.4 GPa. Each 1% of volume changes a by 0.32%, b by 0.37% and c by 0.31%.", "The r²SCAN+rVV10 gap changes by −18 meV when squeezed and by +19 meV when stretched, so dE/d ln V is 1.82 eV and dE/dP is −31.2 meV per GPa.", "The least direct gap changes by −7 meV when squeezed and by +7 meV when stretched, so its dE/d ln V is 0.71 eV and its dE/dP is −12.2 meV per GPa.", "The integral of the spin density's size, which is 0.09 μB per atom, changes by −0.69% when squeezed and by +0.82% when stretched, so d ln m/d ln V is 0.76.", "A small strain leads to a lower energy, so the structure may be unstable, and these results are for it with its symmetry kept.", "A slope of under 1 eV in the volume is within the method's error, so even its sign is unsure.", "The remaining notes are on the crystal's structure and ground state.", "In r²SCAN+rVV10, a gap as narrow as this crystal's is often half the real one, or less."]}, "run_times": {"this_property": ["r²SCAN+rVV10 relaxation in a fixed cell, 6 runs (20 atoms, 90 k-points, spin-polarised): from 1.7 min (1 step) to 4.2 min (5 steps) on 16 vCPUs (Intel Xeon), summing to 19 min.", "r²SCAN+rVV10 single point with band energies, 3 runs (20 atoms, 90 k-points, spin-polarised): from 78 s (bands at 93 k-points) to 2.4 min (bands at 85 k-points) on 16 vCPUs, summing to 5.4 min.", "Together these used 6.6 vCPU-hours."]}}